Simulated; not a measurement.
{"film": "amorphous InGaZnO₄ of low density (4.75 g/cm³)", "defect": "an oxygen vacancy", "method": "Plane-wave PAW DFT in VASP 6.6.1, with the potentials In_d, Ga_d_GW, Zn, O and H, at 450 eV, in a periodic amorphous cell of about 72 metal atoms, made self-consistent at the one k-point (¼, ¼, ¼). Each run begins with a rough one in PBEsol, which in a charged cell gives a BRMIX warning, as it starts from neutral atoms. Every run is a single point at a structure that r²SCAN relaxed in our DFT code, in a cell that a learned potential had quenched. A defect's structure is a minimum from a search about one site. It needn't be the lowest there, nor its charge the stable one. The cell has one defect for about 100 O, and a uniform background cancels any charge. Its O are matched to the perfect film's by the least movement, which also names any vacant site, and a distance from the defect is from the nearest of that site and its H. r²SCAN and LAK are meta-GGAs, and HSE06 is a screened hybrid. A quadrupole coupling, as NMR sees it, is C_Q = eQV_zz/h, where V_zz is the largest principal value in size of the electric field gradient at the nucleus, with the atoms at rest and no spin. η is that tensor's asymmetry, from 0 to 1, and near 1 the sign of C_Q means little. Q is 2.85783 for ²H, −25.58 for ¹⁷O, 772 for ¹¹⁵In, 107 for ⁷¹Ga and 122 for ⁶⁷Zn, in mb (Pyykkö, Mol. Phys. 116, 1328, 2018), the last good to 8%. The cores are frozen, so their polarisation is left out. The atoms described are any H, any hydroxyl's O, the nearest metal to any H on metal and, where electrons are trapped, the nearby metal or pair of metals whose spheres gain most s electrons in r²SCAN. Beside an H, those must also match the metals that hold the electrons in our DFT code. If that leaves no O or no metal, the most changed one is added, which is that within 4 Å whose 1s level the defect moves most, up or down. In, Ga and Zn count as bonded to O within 2.65, 2.35 and 2.5 Å, and to H within 2.45, 2.2 and 2.25, and H to O within 1.3.", "film's_making": "The film is modelled by 8 cubic, periodic and stoichiometric cells of 168 atoms, with no surface and no hydrogen of their own. A learned potential cooled each from a melt, at 10 K/ps from 1,900 to 700 K, in a swollen box that it then released, which left it less dense, with wider voids. r²SCAN relaxed the cells to zero pressure, though a cube keeps a shear stress of about 1 GPa, and aged them: it put a vacancy (neutral, and +2) or a proton at each O, or a hydride beside each metal atom, relaxed, undid that and relaxed again, and kept any form that was over 0.04 eV lower with no O–O or metal–metal bond. A wider search can still find lower ones. A sputtered or ALD film isn't made so, and its structure may differ.", "known_errors": "Against PySCF's r²SCAN with all electrons in 11 small molecules, the gradients at In, Ga and Zn were on average 10 to 12% too small with the usual potentials, and 2 to 4% with semicore ones, which free the next s and p shells. With either they were about 4% too small at O, and 3% too large at H. In four cells of amorphous InGaZnO₄, semicore potentials raised In's by 10%, Ga's by 9% and Zn's by 4%. No value here is corrected for that. In five defects' cells with the usual potentials, a cutoff of 600 eV or four k-points moved an element's in r²SCAN by under 1% on average. No larger cell was tried, and no second code has repeated a film.", "lab_check": "Against seven measured couplings of Zn, Ga and O in crystalline oxides and hydroxides, r²SCAN's median miss was 20%, which misses our bar of 15%, LAK's 20% and HSE06's 18%. r²SCAN's were 20 to 26% too small at three Ga, 43% at the one Zn, and up to 17% too large at three O. With semicore potentials, which we tried afterwards, its median miss was 18%. We found none at In or H, or in a film.", "series": "Quadrupole couplings: oxygen vacancies in amorphous InGaZnO₄ of low density (4.75 g/cm³)", "cell": {"name": "cell 7, site 130, from a later search", "atoms_with_no_defect": "In24 Ga24 Zn24 O96", "side_Å": 13.74, "film's_density_g/cm³": 4.75}, "charge": "0", "metals_about_the_vacant_site_in_the_perfect_film": "In2Ga", "atoms_within_4_Å_of_the_defect_or_described_below,_by_their_numbers_in_this_cell,_xyz_in_Å": "the vacant site: 0.00 0.00 0.00; In 20: -0.04 -0.73 -1.26; Ga 39: -0.87 -0.80 1.23; O 112: 0.43 1.18 -2.09; Zn 61: 1.76 -0.05 1.76; O 129: 2.37 1.21 0.37; In 18: 1.03 2.47 -0.56; O 87: -2.28 0.48 1.46; O 119: 0.13 -0.75 2.79; Ga 45: -1.40 2.08 1.63; O 140: 0.20 1.95 2.48; O 158: -0.96 3.12 0.19; O 85: -1.60 -2.45 1.50; O 107: -1.64 -1.58 -2.39; O 139: 1.03 -2.35 -2.07; O 120: 2.72 -1.72 1.59", "about_this_form": ["The film doesn't go back once this defect is undone, so its changes include a lasting rearrangement."], "nuclei": [{"nucleus": "¹⁷O of atom 112", "is": "the most changed O within 4 Å", "neighbours_(and_how_many_O_each_metal_has)": "In at 2.08 Å (4 O), In at 2.09 Å (5 O), In at 2.13 Å (3 O)", "from_the_defect_Å": 2.43, "in_the_perfect_film": "In at 2.08 Å (5 O), In at 2.08 Å (5 O), In at 2.12 Å (5 O)", "moved_from_there_Å": 0.48, "in_the_perfect_film_in_r²SCAN": {"C_Q_MHz": 4.82, "η": 0.5}, "C_Q_MHz": {"r²SCAN": 5.61, "LAK": 4.95, "HSE06": 5.91}, "η": {"r²SCAN": 0.37, "LAK": 0.4, "HSE06": 0.36}}, {"nucleus": "¹¹⁵In of atom 20", "is": "a metal with a share of the trapped electrons", "neighbours": "O at 2.11, 2.13 and 2.13 Å; nearest metal Ga at 2.63 Å", "from_the_defect_Å": 1.46, "in_the_perfect_film": "O at 2.10, 2.11, 2.12, 2.14 and 2.15 Å; nearest metal In at 3.09 Å", "moved_from_there_Å": 0.88, "s_electrons_gained_in_r²SCAN": 0.15, "in_the_perfect_film_in_r²SCAN": {"C_Q_MHz": 273, "η": 0.23}, "C_Q_MHz": {"r²SCAN": -264, "LAK": -271, "HSE06": -284}, "η": {"r²SCAN": 0.78, "LAK": 0.74, "HSE06": 0.77}}, {"nucleus": "⁷¹Ga of atom 39", "is": "a metal with a share of the trapped electrons", "neighbours": "O at 1.82, 1.86 and 1.91 Å; nearest metal In at 2.63 Å", "from_the_defect_Å": 1.71, "in_the_perfect_film": "O at 1.81, 1.82, 1.87 and 1.89 Å; nearest metal Zn at 2.87 Å", "moved_from_there_Å": 0.17, "s_electrons_gained_in_r²SCAN": 0.07, "in_the_perfect_film_in_r²SCAN": {"C_Q_MHz": -17.0, "η": 0.41}, "C_Q_MHz": {"r²SCAN": 13.5, "LAK": 14.1, "HSE06": 14.1}, "η": {"r²SCAN": 0.82, "LAK": 0.94, "HSE06": 0.82}}], "other_atoms_within_4_Å": {"columns": "the atom (and its neighbours), its distance from the defect in Å, C_Q in MHz in the perfect film in r²SCAN, the same here in r²SCAN, LAK and HSE06, and η here in r²SCAN", "rows": ["Zn 61 (4 O) 2.49 16.0 -16.0 -16.2 -16.3 0.97", "O 129 (In2Zn) 2.68 4.22 4.67 4.34 4.80 0.34", "In 18 (5 O) 2.74 217 388 383 408 0.10", "O 87 (Ga3) 2.75 5.65 5.36 4.96 5.57 0.38", "O 119 (InGaZn) 2.89 -2.90 -3.08 -2.92 -3.19 0.82", "Ga 45 (4 O) 2.99 12.4 11.8 11.9 12.5 0.46", "O 140 (InGaZn) 3.16 3.62 3.39 3.24 3.53 0.75", "O 158 (In2GaZn) 3.27 4.32 4.25 3.97 4.43 0.46", "O 85 (InGaZn) 3.29 5.07 4.98 4.49 5.24 0.40", "O 107 (In2Ga) 3.30 5.33 4.35 4.06 4.58 0.30", "O 139 (In2Ga) 3.30 4.36 4.94 4.63 5.04 0.46", "O 120 (GaZn2) 3.59 -4.43 4.76 4.33 4.93 0.90"]}, "run_times": ["r²SCAN ground state, with core levels and field gradients, in VASP, 2 runs (167 to 168 atoms): 874 to 931 s each on 16 vCPUs (AMD EPYC, Intel Xeon).", "LAK ground state, with core levels and field gradients, in VASP (167 atoms): 720 s on 16 vCPUs (AMD EPYC).", "HSE06 ground state, with core levels and field gradients, in VASP (167 atoms): 3,156 s on 16 vCPUs (Intel Xeon)."]}